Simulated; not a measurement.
{"formula": "MgSc2O4", "space_group": "Fd-3m", "property": "lattice thermal conductivity", "of": {"temperature_K": 300}, "method": {"name": "the phonons' Boltzmann equation with three-phonon, four-phonon and isotope scattering, and wave-like tunnelling between branches, on forces from r²SCAN", "program": "The DFT code, phono3py 4.13 and FourPhonon 1.3, with our own scripts for the force constants", "known_error": "In our test of r²SCAN near 300 K on 44 crystals that are bonded in three dimensions, it lay typically 13% above single crystals' measured values and 50% above polycrystals', and one in ten was off by a factor of 2."}, "notes": ["The crystal is taken as perfectly ordered, and any mixing of its elements on one kind of site, as in a solid solution, would usually lower the conductivity, and greatly if their masses differ widely.", "The conductivity is a mean over directions, for the perfect lattice as it is at 0 K, whether or not that survives to this temperature.", "The force constants were fitted to the forces in 44 randomly displaced supercells, with Born charges found by perturbation theory with r²SCAN.", "The strongest bonds set the cubic forces' share, which says little of a loosely held atom.", "The carriers' medians are weighted by the heat that each mode carries, and that of the free path needn't be the product of the other two. These medians follow whichever modes still carry the heat, so more scattering can raise them.", "Branches are counted from the lowest at each wavevector.", "The phonons' mesh has 729 wavevectors, and a listed mode's share of the heat is that of all its equivalent wavevectors together. The modes nearest Γ also stand for the longer waves that the mesh misses, so their shares, and those of the lowest frequencies, depend on the mesh.", "Tunnelling between branches is in the conductivity, and is left out of the shares of the heat and of the medians.", "The grains' walls are taken to scatter every phonon.", "Wavevectors q are in the reciprocal axes of the conventional cell.", "The remaining notes are on the crystal's structure and ground state.", "The gap in r²SCAN is typically 20 to 30% too narrow, by our tests."], "values": {"conductivity_W_per_m_K": 23, "isotopically_pure_conductivity_W_per_m_K": 23, "conductivity_in_100_nm_grains_W_per_m_K": 11, "frequency_below_which_heat_is_carried_in_100_nm_grains_cm-1": {"50%": 123, "90%": 326}, "percent_of_heat_by_the_lowest_three_branches_in_100_nm_grains": 64, "lattice_thermal_diffusivity_mm2_per_s": 8.8, "isochoric_heat_capacity_MJ_per_m3_K": 2.62, "heat_carriers": {"median_free_path_nm": 110, "median_speed_km_per_s": 4.6, "median_lifetime_ps": 23, "percent_of_heat_capacity_that_carries_half_the_heat": 0.71}, "frequency_below_which_heat_is_carried_cm-1": {"50%": 84, "90%": 219}, "percent_of_heat_by_frequency_cm-1": {"0 to 50": 19, "50 to 100": 39, "100 to 150": 22, "150 to 200": 7, "200 to 250": 4, "250 to 300": 2, "300 to 350": 2, "over 350": 4}, "percent_of_heat_by_branch": {"1": 28, "2": 32, "3": 21, "4": 3, "5": 1, "6": 5, "7 to 42": 10}, "modes_that_carry_the_most_heat": [{"branch": 3, "at": "q = (1/9, 1/9, 1/9)", "equivalent_wavevectors": 8, "frequency_cm-1": 66, "speed_km_per_s": 8.9, "lifetime_ps": 51, "percent_of_heat": 8.8}, {"branch": 1, "at": "q = (1/9, 1/9, 1/9)", "equivalent_wavevectors": 8, "frequency_cm-1": 33, "speed_km_per_s": 4.4, "lifetime_ps": 120, "percent_of_heat": 5.2}, {"branch": 2, "at": "q = (1/9, 1/9, 1/9)", "equivalent_wavevectors": 8, "frequency_cm-1": 33, "speed_km_per_s": 4.4, "lifetime_ps": 120, "percent_of_heat": 5.2}, {"branch": 1, "at": "q = (1/3, 1/9, 1/9)", "equivalent_wavevectors": 24, "frequency_cm-1": 66, "speed_km_per_s": 5.0, "lifetime_ps": 43, "percent_of_heat": 4.9}, {"branch": 3, "at": "q = (2/9, 0, 0)", "equivalent_wavevectors": 6, "frequency_cm-1": 69, "speed_km_per_s": 8.1, "lifetime_ps": 41, "percent_of_heat": 4.1}, {"branch": 2, "at": "q = (1/3, 1/9, 1/9)", "equivalent_wavevectors": 24, "frequency_cm-1": 68, "speed_km_per_s": 4.5, "lifetime_ps": 40, "percent_of_heat": 3.8}, {"branch": 1, "at": "q = (2/9, 0, 0)", "equivalent_wavevectors": 6, "frequency_cm-1": 44, "speed_km_per_s": 5.0, "lifetime_ps": 95, "percent_of_heat": 3.7}, {"branch": 2, "at": "q = (2/9, 0, 0)", "equivalent_wavevectors": 6, "frequency_cm-1": 44, "speed_km_per_s": 5.0, "lifetime_ps": 95, "percent_of_heat": 3.7}], "heat_capacity_weighted_anharmonic_linewidth_percent_of_frequency": 1.1, "cubic_forces_at_classical_thermal_displacements_percent_of_harmonic": 14, "four_phonon_percent_of_heat_carrying_phonons_scattering": 3, "tunnelling_percent_of_conductivity": 3}, "structure": {"origin_choice": 2, "cell": {"a": 8.746}, "sites": [["Mg", "8a", 0.125, 0.125, 0.125], ["Sc", "16d", 0.5, 0.5, 0.5], ["O", "32e", 0.2588, 0.2588, 0.2588]], "relaxed_in": "r²SCAN", "starting_structure": "a calculated one from the Alexandria database"}, "ground_state": {"method": "r²SCAN", "program": "dft", "energy_above_hull_meV_per_atom": 45, "magnetic_order": "none"}, "notes_on_the_results": {"notes": ["The conductivity would be 3% higher without four-phonon scattering, and unchanged in the relaxation-time approximation.", "Our own correction for the longest sound waves, which phono3py's mesh samples poorly, gives 15% of the conductivity.", "Tunnelling isn't calculated again for the mean values without four-phonon scattering, with one isotope of each element and in grains, but is held at 0.71 W/(m K).", "By the fitted force constants, the lowest optical mode at Γ is 132 cm⁻¹, with 89% of its kinetic energy on Sc and 11% on O; and the lowest mode of the waves that double the cell, at L, is 112 cm⁻¹, moving the atoms mostly across the wavevector, with 65% of its kinetic energy on Sc and 30% on O.", "A separate calculation of its harmonic spectrum, by frozen waves, found no imaginary mode at its own wavevectors."]}, "run_times": {"this_property": ["Drawing of randomly displaced supercells: 1 s on 4 vCPUs (Intel Xeon).", "r²SCAN single point, 30 runs: from 12 s (42 atoms, 4 k-points) to 29 s (70 atoms, 4 k-points) on 4 vCPUs (AMD EPYC), summing to 9.9 min.", "r²SCAN single point, 18 runs: from 8 s (56 atoms, 2×2×2 k-mesh) to 22 s (70 atoms, 12 k-points) on 16 vCPUs (AMD EPYC), summing to 3.6 min.", "r²SCAN DFPT permittivity and Born charges with their ground state (14 atoms, 4×4×4 k-mesh, further k-points of its own for the field's response): 17 s on 4 vCPUs (AMD EPYC).", "phono3py and FourPhonon, phonon Boltzmann transport with three-phonon scattering and randomly sampled four-phonon processes, after a fit of force constants to given forces (14 atoms, 729 three-phonon q-points): 82 s on 16 vCPUs (AMD EPYC).", "Together these used 2.0 vCPU-hours."]}}